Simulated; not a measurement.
{"material": "ZrO2 with La on 12.5% of the cation sites and compensating vacancies on 3.12% of the O sites, stress-free", "wanted": "its permittivity, stiffness and piezoelectric constants", "series": ["Fluorite oxides with 4 La on cation sites and 2 anion vacancies, in a cell of 32 formula units, stress-free: the host changes", "ZrO2 with 4 X on cation sites and 2 anion vacancies, in a cell of 32 formula units, stress-free: the element X changes", "ZrO2 with 2n La on cation sites and n anion vacancies, in a cell of 32 formula units, stress-free: the number n changes", "ZrO2 with 4 La on cation sites and 2 anion vacancies, in a cell of 32 formula units, stress-free: the dopants' arrangement changes"], "method": "Plane-wave PAW DFT in our DFT code, at 0 K, in a neutral periodic cell of 32 formula units, Zr28La4O62, with a smooth cutoff centred at 570 eV (510 in HSE06). Structures were searched with the learned potential PET-MAD, and relaxed on the forces of r²SCAN+rVV10. The cations are in one fixed quasi-random arrangement. Vacancies and guest anions are on the lowest sites that a search of each stress-free phase found. The search for the tetragonal phase leans against forms in which Hf and Zr lose their eighth bond, so such a form can lie lower. The cell's edges are relaxed and its angles held, but for the monoclinic one. Values in r²SCAN, PBEsol, LDA and HSE06 are each relaxed again in that functional, on its own lattice. Gaps are between the last filled and the first empty level on four k-points that include Γ, after a search for lower electronic states. Optical permittivities and Born charges are by perturbation theory, on k-points that our DFT code refines. The ions' harmonic response, the stiffness and the Berry phases are by finite differences on the k-point (¼, ¼, ¼), and in HSE06 on those four points.", "definitions": "Permittivities are relative and at fixed strain, stiffnesses are at fixed field, and piezoelectric constants are the proper ones. All are those of one domain, with no part from moving walls, hopping defects or a change of phase. Axes 1, 2 and 3 are x, y and z, which lie along or near each cell's a, b and c. In the polar phase a is the long axis, and c points along the polarisation as counted from the fluorite structure. The tetragonal phase has a cell like the fluorite's, and its fourfold axis is that of its largest shift, which is usually a. d33f is along c, with the plane across it clamped. A mean is a third of the trace. The effective polar frequency is that at which one vibration with all the Born charges' strength would give the ions' part of the permittivity. The shifts are means along axis 3, for a field or a strain along it, and linearity is tested only there. Coordinations are Hoppe's effective ones.", "known_errors": ["Mean errors of r²SCAN+rVV10 against measurements at room temperature, with marks that were set beforehand: monoclinic and polar fluorites' static permittivity, 17% on 4 values (mark 25%); bulk yttria-stabilised zirconia's static permittivity, 21% on 4 values (mark 20%) and 44% on 1 change with doping, which misses; doped tetragonal and cubic films' static permittivity, 41% on 6 values (mark 25%), which misses; yttria-stabilised zirconia's optical permittivity, 9% on 1 value (mark 10%).", "For HfO2 and its alloys alone, the sizes were off by these amounts: static permittivity −31 to +145% (8 values).", "For ZrO2 and its alloys alone, the sizes were off by these amounts: static permittivity −11 to +27% (6 values); optical permittivity +9% (1 value).", "Laboratories differ by up to about half on these permittivities. Stiffnesses, piezoelectric constants, strained films and uncompensated vacancies weren't checked against measurements.", "Against denser k-meshes, in one or two doped cells, the semilocal permittivities, stiffnesses and e33 moved by 0.2% at most, and the shears' e by under 2%, but the one k-point splits tetragonal HfO2's two equal principal values by up to 6%.", "In 16 polar cells VASP, along our DFT code's patterns of shifts, differed on average by 2.9% in the ions' part of ε33, 3.7% in e33 and 0.6% in C33.", "In 3 doped hafnias, the standard deviation between two or three quasi-random arrangements was 0 to 2% in the monoclinic phase's mean static permittivity, 1 to 5% in the polar one's, 18 to 39% in the tetragonal one's and 7 to 43% in e33.", "In 5 doped zirconias, the standard deviation between two or three quasi-random arrangements was 0 to 1% in the monoclinic phase's mean static permittivity, 1 to 10% in the polar one's, 2 to 7% in the tetragonal one's and 3 to 32% in e33."], "doubts": ["Some of these results are doubtful; see the notes after them."], "phases": {"polar orthorhombic (Pca2₁)": {"mean_static_permittivity": {"r²SCAN+rVV10": 29.6, "r²SCAN": 30.6, "PBEsol": 31.5, "LDA": 35.7, "HSE06": 29.7}, "static_permittivity_11_22_33": {"r²SCAN+rVV10": [23.9, 30.5, 34.4], "r²SCAN": [24.3, 32.0, 35.6], "PBEsol": [25.1, 32.8, 36.8], "LDA": [24.5, 32.5, 50.1], "HSE06": [23.5, 30.7, 34.9]}, "mean_optical_permittivity": {"r²SCAN+rVV10": 4.94, "r²SCAN": 4.91, "PBEsol": 5.39, "LDA": 5.38, "HSE06": 4.57}, "e33_C_per_m2": {"r²SCAN+rVV10": -0.5, "r²SCAN": -0.5, "PBEsol": -0.3, "LDA": -0.19, "HSE06": -0.51}, "e31_C_per_m2": {"r²SCAN+rVV10": -0.19, "r²SCAN": -0.54, "PBEsol": -0.02, "LDA": 1.81, "HSE06": -0.7}, "e32_C_per_m2": {"r²SCAN+rVV10": -0.71, "r²SCAN": -0.78, "PBEsol": -0.61, "LDA": -0.27, "HSE06": -0.79}, "e15_C_per_m2": {"r²SCAN+rVV10": 0.14, "r²SCAN": 0.04, "PBEsol": 0.16, "LDA": 0.34, "HSE06": 0.01}, "e24_C_per_m2": {"r²SCAN+rVV10": 0.71, "r²SCAN": 0.7, "PBEsol": 0.81, "LDA": 1.11, "HSE06": 0.64}, "d33_pm_per_V": {"r²SCAN+rVV10": -0.8, "r²SCAN": -0.5, "PBEsol": -0.5, "LDA": -2.1, "HSE06": -0.5}, "d31_pm_per_V": {"r²SCAN+rVV10": 0.3, "r²SCAN": -1.1, "PBEsol": 0.9, "LDA": 8.1, "HSE06": -1.9}, "d32_pm_per_V": {"r²SCAN+rVV10": -1.7, "r²SCAN": -1.6, "PBEsol": -1.8, "LDA": -2.5, "HSE06": -1.4}, "d15_pm_per_V": {"r²SCAN+rVV10": 2.5, "r²SCAN": 0.8, "PBEsol": 3.2, "LDA": 6.0, "HSE06": 0.1}, "d24_pm_per_V": {"r²SCAN+rVV10": 10.5, "r²SCAN": 10.8, "PBEsol": 12.8, "LDA": 18.4, "HSE06": 9.5}, "d33f_pm_per_V": {"r²SCAN+rVV10": -1.38, "r²SCAN": -1.4, "PBEsol": -0.88, "LDA": -0.46, "HSE06": -1.41}, "C11_C22_C33_GPa": {"r²SCAN+rVV10": [301, 373, 362], "r²SCAN": [278, 365, 353], "PBEsol": [289, 363, 351], "LDA": [318, 391, 376], "HSE06": [271, 374, 360]}, "C23_C13_C12_GPa": {"r²SCAN+rVV10": [136, 101, 123], "r²SCAN": [129, 90, 112], "PBEsol": [132, 98, 119], "LDA": [149, 121, 135], "HSE06": [127, 81, 106]}, "C44_C55_C66_GPa": {"r²SCAN+rVV10": [68, 59, 77], "r²SCAN": [65, 54, 73], "PBEsol": [63, 55, 73], "LDA": [61, 60, 78], "HSE06": [67, 51, 72]}, "Hill_bulk_and_shear_moduli_GPa": {"r²SCAN+rVV10": [193, 82], "r²SCAN": [182, 79], "PBEsol": [187, 78], "LDA": [209, 82], "HSE06": [178, 80]}, "gap_eV": {"r²SCAN+rVV10": 4.05, "r²SCAN": 4.09, "PBEsol": 3.57, "LDA": 3.54, "HSE06": 5.26}, "lattice_constants_A": {"r²SCAN+rVV10": [5.275, 5.14, 5.195], "r²SCAN": [5.296, 5.15, 5.208], "PBEsol": [5.257, 5.127, 5.18], "LDA": [5.204, 5.094, 5.141], "HSE06": [5.281, 5.134, 5.191]}, "what_explains_them_in_r²SCAN+rVV10": {"volume_per_cation_site_A3": 35.21, "density_g_per_cm3": 6.045, "by_element": {"La": {"coordination": 7.3, "bond_A": 2.429, "bader_charge_e": 2.15, "mean_born_charge_e": 4.25, "shift_against_O_pm_per_MV_per_cm": 1.23, "shift_against_O_pm_per_percent_of_strain": -0.93}, "Zr": {"coordination": 6.5, "bond_A": 2.145, "bader_charge_e": 2.68, "mean_born_charge_e": 5.34, "shift_against_O_pm_per_MV_per_cm": 1.36, "shift_against_O_pm_per_percent_of_strain": -0.43}, "O": {"coordination": 3.3, "bond_A": 2.161, "bader_charge_e": -1.35, "mean_born_charge_e": -2.69}}, "largest_shear_stress_that_the_held_shape_leaves_GPa": 0.5, "anions'_mean_polar_shift_A": 0.178, "vacancies'_and_guest_anions'_sites": [{"what": "anion vacancy", "bonded_sites": ["Zr", "Zr", "Zr"], "nearest_dopant_A": 3.5, "nearest_vacancy_A": 4.8}, {"what": "anion vacancy", "bonded_sites": ["Zr", "Zr", "Zr"], "nearest_dopant_A": 3.7, "nearest_vacancy_A": 4.8}], "effective_polar_frequency_per_cm": 264, "ions'_part_of_the_permittivity_33": {"linear": 29.4, "between fields of ±1 MV/cm": 30.1}, "with_the_ions_clamped": {"e33_C_per_m2": 0.42, "C33_GPa": 417}, "ions'_part_of_e33_C_per_m2": {"linear": -0.92, "between strains of ±0.5%": -0.92}}}, "tetragonal (P4₂/nmc)": {"mean_static_permittivity": {"r²SCAN+rVV10": 40.7, "r²SCAN": 43.1, "PBEsol": 42.4, "LDA": 33.6, "HSE06": 36.7}, "static_permittivity's_principal_values": {"r²SCAN+rVV10": [25.1, 38.7, 58.3], "r²SCAN": [25.9, 41.4, 62.2], "PBEsol": [27.3, 39.1, 60.7], "LDA": [26.1, 32.4, 42.2], "HSE06": [26.0, 34.3, 50.0]}, "mean_optical_permittivity": {"r²SCAN+rVV10": 5.0, "r²SCAN": 4.97, "PBEsol": 5.46, "LDA": 5.46, "HSE06": 4.63}, "Hill_bulk_and_shear_moduli_GPa": {"r²SCAN+rVV10": [190, 62]}, "gap_eV": {"r²SCAN+rVV10": 4.31, "r²SCAN": 4.3, "PBEsol": 3.83, "LDA": 3.84, "HSE06": 5.43}, "lattice_constants_A": {"r²SCAN+rVV10": [5.216, 5.161, 5.157], "r²SCAN": [5.241, 5.173, 5.169], "PBEsol": [5.192, 5.147, 5.143], "LDA": [5.139, 5.108, 5.103], "HSE06": [5.221, 5.158, 5.154]}, "share_of_Hf_and_Zr_with_eight_bonds_of_those_that_vacancies_allow": {"r²SCAN+rVV10": 0.81, "r²SCAN": 0.67, "PBEsol": 0.81, "LDA": 0.81, "HSE06": 0.62}, "what_explains_them_in_r²SCAN+rVV10": {"volume_per_cation_site_A3": 34.7, "density_g_per_cm3": 6.133, "by_element": {"La": {"coordination": 7.6, "bond_A": 2.436, "bader_charge_e": 2.14, "mean_born_charge_e": 4.24, "shift_against_O_pm_per_MV_per_cm": 0.93}, "Zr": {"coordination": 6.7, "bond_A": 2.158, "bader_charge_e": 2.69, "mean_born_charge_e": 5.4, "shift_against_O_pm_per_MV_per_cm": 1.41}, "O": {"coordination": 3.4, "bond_A": 2.176, "bader_charge_e": -1.35, "mean_born_charge_e": -2.71}}, "largest_shear_stress_that_the_held_shape_leaves_GPa": 0.3, "anions'_mean_tetragonal_shift_along_a_b_c_A": [0.15, 0.05, 0.06], "vacancies'_and_guest_anions'_sites": [{"what": "anion vacancy", "bonded_sites": ["Zr", "Zr", "Zr", "Zr"], "nearest_dopant_A": 4.1, "nearest_vacancy_A": 6.1}, {"what": "anion vacancy", "bonded_sites": ["Zr", "Zr", "Zr", "Zr"], "nearest_dopant_A": 4.1, "nearest_vacancy_A": 6.1}], "effective_polar_frequency_per_cm": 221, "ions'_part_of_the_permittivity_33": {"linear": 34.0, "between fields of ±1 MV/cm": 34.2}}}, "monoclinic (P2₁/c)": {"mean_static_permittivity": {"r²SCAN+rVV10": 21.0, "r²SCAN": 21.5, "PBEsol": 21.8, "LDA": 20.4, "HSE06": 20.8}, "static_permittivity's_principal_values": {"r²SCAN+rVV10": [18.1, 21.5, 23.3], "r²SCAN": [18.5, 22.1, 24.0], "PBEsol": [18.8, 22.4, 24.3], "LDA": [17.6, 20.9, 22.6], "HSE06": [18.1, 21.2, 23.0]}, "mean_optical_permittivity": {"r²SCAN+rVV10": 4.78, "r²SCAN": 4.75, "PBEsol": 5.19, "LDA": 5.19, "HSE06": 4.41}, "Hill_bulk_and_shear_moduli_GPa": {"r²SCAN+rVV10": [167, 77]}, "gap_eV": {"r²SCAN+rVV10": 4.03, "r²SCAN": 4.06, "PBEsol": 3.56, "LDA": 3.53, "HSE06": 5.19}, "lattice_constants_A": {"r²SCAN+rVV10": [5.355, 5.21, 5.273], "r²SCAN": [5.385, 5.23, 5.277], "PBEsol": [5.349, 5.207, 5.257], "LDA": [5.294, 5.166, 5.222], "HSE06": [5.378, 5.225, 5.254]}, "what_explains_them_in_r²SCAN+rVV10": {"angles_deg": [90.0, 90.0, 98.3], "volume_per_cation_site_A3": 36.39, "density_g_per_cm3": 5.849, "by_element": {"La": {"coordination": 6.6, "bond_A": 2.399, "bader_charge_e": 2.15, "mean_born_charge_e": 4.3, "shift_against_O_pm_per_MV_per_cm": 0.7}, "Zr": {"coordination": 6.5, "bond_A": 2.139, "bader_charge_e": 2.67, "mean_born_charge_e": 5.25, "shift_against_O_pm_per_MV_per_cm": 0.65}, "O": {"coordination": 3.3, "bond_A": 2.153, "bader_charge_e": -1.34, "mean_born_charge_e": -2.65}}, "largest_shear_stress_that_the_held_shape_leaves_GPa": 0.3, "vacancies'_and_guest_anions'_sites": [{"what": "anion vacancy", "bonded_sites": ["La", "Zr", "Zr"], "nearest_dopant_A": 2.1, "nearest_vacancy_A": 5.6}, {"what": "anion vacancy", "bonded_sites": ["Zr", "Zr", "Zr"], "nearest_dopant_A": 3.6, "nearest_vacancy_A": 5.6}], "effective_polar_frequency_per_cm": 321, "ions'_part_of_the_permittivity_33": {"linear": 16.8, "between fields of ±1 MV/cm": 16.8}}}}, "changes": {"from": "ZrO2, stress-free", "the polar phase's mean static permittivity": {"r²SCAN+rVV10": 4.6, "r²SCAN": 4.8, "PBEsol": 5.1, "LDA": 11.2, "HSE06": 4.9, "methods_agree_on_the_sign": "yes"}, "the polar phase's e33, in C/m²": {"r²SCAN+rVV10": 1.16, "r²SCAN": 0.98, "PBEsol": 1.26, "LDA": 1.59, "HSE06": 0.9, "methods_agree_on_the_sign": "yes"}, "the polar phase's d33 with its plane clamped, in pm/V": {"r²SCAN+rVV10": 3.05, "r²SCAN": 2.5, "PBEsol": 3.41, "LDA": 4.3, "HSE06": 2.15, "methods_agree_on_the_sign": "yes"}, "the tetragonal phase's mean static permittivity": {"r²SCAN+rVV10": -8.0, "r²SCAN": -13.7, "PBEsol": -9.1, "LDA": -6.6, "HSE06": -15.6, "methods_agree_on_the_sign": "yes"}, "the monoclinic phase's mean static permittivity": {"r²SCAN+rVV10": 1.2, "r²SCAN": 1.4, "PBEsol": 1.2, "LDA": 0.9, "HSE06": 1.6, "methods_agree_on_the_sign": "yes"}}, "r²SCAN+rVV10_structure_of_the_polar_phase": {"cell_A": [[10.549, 0.0, 0.0], [0.0, 10.28, 0.0], [0.0, 0.0, 10.39]], "fractional_positions": {"La": "0.9997 0.0086 0.0000; 0.7521 0.4923 0.7349; 0.5027 0.4996 0.4915; 0.5004 0.2415 0.2491", "Zr": "0.9830 0.9917 0.5116; 0.0130 0.7576 0.7532; 0.0129 0.7581 0.2472; 0.9845 0.4958 0.9929; 0.9940 0.4942 0.4871; 0.0171 0.2628 0.7450; 0.9945 0.2626 0.2416; 0.7642 0.9941 0.7541; 0.7664 0.9931 0.2569; 0.7374 0.7625 0.0063; 0.7351 0.7621 0.5022; 0.7625 0.4963 0.2465; 0.7321 0.2649 0.9970; 0.7598 0.2474 0.4804; 0.4905 0.9898 0.0083; 0.4710 0.9747 0.4972; 0.5196 0.7629 0.7637; 0.5120 0.7539 0.2495; 0.4862 0.4989 0.0007; 0.5001 0.2487 0.7604; 0.2674 0.9902 0.7608; 0.2569 0.9851 0.2406; 0.2361 0.7482 0.9942; 0.2275 0.7551 0.5070; 0.2644 0.4941 0.7504; 0.2552 0.4922 0.2472; 0.2445 0.2622 0.0067; 0.2574 0.2587 0.5150", "O": "0.8632 0.8581 0.8757; 0.8794 0.8511 0.6276; 0.8628 0.8671 0.3806; 0.8807 0.8605 0.1374; 0.9318 0.5984 0.8287; 0.8248 0.5900 0.5413; 0.9318 0.5940 0.3122; 0.8188 0.5991 0.0726; 0.8727 0.3447 0.8739; 0.9022 0.3513 0.6070; 0.8699 0.3681 0.3650; 0.8836 0.3704 0.1183; 0.9274 0.0985 0.8045; 0.8207 0.0884 0.5831; 0.9168 0.1170 0.3601; 0.8386 0.1286 0.1204; 0.6159 0.8989 0.8822; 0.6226 0.9165 0.6279; 0.6045 0.8741 0.3833; 0.6383 0.8937 0.1360; 0.6683 0.6652 0.8489; 0.5947 0.6673 0.6079; 0.6695 0.6475 0.3365; 0.5671 0.6615 0.0809; 0.5995 0.3816 0.8753; 0.6300 0.3109 0.6132; 0.6408 0.3782 0.3630; 0.6362 0.3998 0.1121; 0.6728 0.1517 0.8265; 0.6495 0.1136 0.3750; 0.5963 0.1403 0.0723; 0.3680 0.8592 0.8798; 0.3772 0.8611 0.6284; 0.3619 0.8526 0.3779; 0.3858 0.8648 0.1314; 0.4276 0.5970 0.8303; 0.3165 0.6075 0.5880; 0.4170 0.5954 0.3036; 0.3155 0.5936 0.0726; 0.3596 0.3575 0.8758; 0.3826 0.3606 0.6346; 0.3483 0.3675 0.3772; 0.3764 0.3706 0.1175; 0.4174 0.0984 0.8581; 0.3767 0.1164 0.6211; 0.3470 0.1045 0.3795; 0.3463 0.1074 0.1037; 0.1262 0.8817 0.8662; 0.1338 0.8945 0.6250; 0.1088 0.9028 0.3704; 0.1445 0.8697 0.1254; 0.1751 0.6495 0.8300; 0.0646 0.6577 0.5803; 0.1693 0.6455 0.3419; 0.0703 0.6493 0.0805; 0.1171 0.3892 0.8706; 0.1424 0.3952 0.6200; 0.1131 0.3623 0.3694; 0.1275 0.3840 0.1168; 0.1692 0.1422 0.8603; 0.1009 0.1460 0.5805; 0.1201 0.1302 0.1680"}}, "notes_on_the_results": {"doubts": ["In every method the polar cell lies 39 to 44% of the way from the pure phase to the tetragonal phase, so its piezoelectric constants can be far from an undistorted one's.", "The methods disagree widely on the polar phase's e33, in C/m²: from -0.51 to -0.19.", "In r²SCAN and HSE06 the tetragonal cell has distorted with the cell's own period, and only 62 to 67% of the Hf and Zr that could have eight bonds keep them. That can halve its permittivity."]}, "run_times": ["one phase's search with PET-MAD, and its r²SCAN+rVV10 relaxations in our DFT code, 3 runs (94 atoms): 1,568 to 2,652 s each on 4 vCPUs (AMD EPYC).", "one phase's search with PET-MAD, and its r²SCAN+rVV10 relaxations in our DFT code, 3 runs (94 atoms): 2,067 to 3,529 s each on 8 vCPUs (AMD EPYC).", "r²SCAN+rVV10 relaxations and responses to fields and strains, for 3 phases, in our DFT code (94 atoms): 2,156 s on 16 vCPUs (AMD EPYC).", "the phases relaxed again in r²SCAN, in our DFT code, with steps from PET-MAD (94 atoms): 205 s on 8 vCPUs (AMD EPYC).", "r²SCAN relaxations and responses to fields and strains, for 3 phases, in our DFT code (94 atoms): 1,179 s on 16 vCPUs (AMD EPYC).", "the phases relaxed again in PBEsol, in our DFT code, with steps from PET-MAD (94 atoms): 114 s on 8 vCPUs (AMD EPYC).", "PBEsol relaxations and responses to fields and strains, for 3 phases, in our DFT code (94 atoms): 778 s on 16 vCPUs (AMD EPYC).", "the phases relaxed again in LDA, in our DFT code, with steps from PET-MAD (94 atoms): 123 s on 8 vCPUs (AMD EPYC).", "LDA relaxations and responses to fields and strains, for 3 phases, in our DFT code (94 atoms): 611 s on 16 vCPUs (AMD EPYC).", "HSE06 relaxations and responses to fields and strains, for 3 phases, in our DFT code (94 atoms): 379 s on one H200."]}